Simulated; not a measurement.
{"formula": "ZnAlAsS", "space_group": "R3m", "property": "electric field gradients and quadrupole couplings", "method": {"name": "r²SCAN", "program": "dft", "known_error": "In our tests on 74 crystals, 83 quadrupole couplings of various elements lay typically 10% from the measured ones, and within 25% four times in five, though small ones can be far off."}, "notes": ["The gradients are for atoms at rest. Vzz is the tensor's principal value of largest size. A coupling is the size of eQVzz/h, for the isotope's tabulated quadrupole moment Q (Stone, IAEA, INDC(NDS)-0833, 2021).", "The remaining notes are on the crystal's structure and ground state.", "The gap in r²SCAN is typically 20 to 30% too narrow, by our tests."], "values": {"sites": {"Zn": {"Vzz_1e21_V_per_m2": -3.41, "asymmetry": 0.0, "isotope": "67Zn", "quadrupole_coupling_size_MHz": 10.0, "highest_NQR_line_MHz": 3.01}, "Al": {"Vzz_1e21_V_per_m2": 1.39, "asymmetry": 0.0, "isotope": "27Al", "quadrupole_coupling_size_MHz": 4.92, "highest_NQR_line_MHz": 1.48}, "As": {"Vzz_1e21_V_per_m2": 2.21, "asymmetry": 0.0, "Vzz_axis": "along c (towards a neighbouring Zn)", "isotope": "75As", "quadrupole_coupling_size_MHz": 16.6, "highest_NQR_line_MHz": 8.3}, "S": {"Vzz_1e21_V_per_m2": -0.26, "asymmetry": 0.0, "isotope": "33S", "quadrupole_coupling_size_MHz": 0.434, "highest_NQR_line_MHz": 0.217}}}, "structure": {"cell": {"a": 3.932, "c": 19.067}, "sites": [["Zn", "3a", 0, 0, 0], ["Al", "3a", 0, 0, 0.4972], ["As", "3a", 0, 0, 0.8733], ["S", "3a", 0, 0, 0.3762]], "relaxed_in": "r²SCAN", "starting_structure": "a calculated one from the Alexandria database"}, "ground_state": {"method": "r²SCAN", "program": "dft", "energy_above_hull_meV_per_atom": 3, "magnetic_order": "none"}, "notes_on_the_results": {"notes": ["By Löwdin's projections, As's p orbital along the axis of Vzz holds 1.48 electrons, and the two across it 1.32 each on average. These counts move charge from anions to cations, so they compare only between sites with like neighbours, and to about 0.03 electron. So small an imbalance says little about the gradient."]}, "run_times": {"this_property": ["r²SCAN single point with electric field gradients (4 atoms, 500 k-points): 3 s on 4 vCPUs (AMD EPYC).", "r²SCAN single point (4 atoms, 500 k-points): 3 s on 4 vCPUs (AMD EPYC).", "Together these used 24 vCPU-seconds."]}}